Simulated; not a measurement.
{"formula": "Ca2CoO4", "space_group": "P2_1/c", "property": "altermagnetism and spin splitting", "method": {"name": "r²SCAN+U (U = 2.3 eV on Co)", "program": "dft", "known_error": "Its classing of a given order agreed with a second analysis for all 137 antiferromagnets in our tests, so it is as sure as the calculated order and structure."}, "notes": ["These values belong to the calculated collinear order, which may well not be the real one, and another order would have others.", "The remaining notes are on the crystal's structure and ground state.", "In our tests on oxides, the gap in r²SCAN with a U missed measured ones by 0.5 eV on average, and was about as often too wide as too narrow.", "r²SCAN+U can choose the wrong magnetic order, or give one to a crystal that really has none."], "caution": "The crystal's structure or ground state is in some doubt; see the notes after the results.", "values": {"is_altermagnet": false, "largest_spin_moment_within_a_sphere_μB": 2.94, "best_other_order_less_best_altermagnet_meV_per_magnetic_atom": -6.3}, "structure": {"cell": {"a": 5.667, "b": 6.899, "c": 10.365, "beta": 115.63}, "sites": [["Ca", "4e", 0.0041, -0.0021, 0.2992], ["Ca", "4e", 0.2835, 0.6467, 0.564], ["Co", "4e", 0.3597, 0.2185, 0.5832], ["O", "4e", 0.1344, 0.1547, 0.1351], ["O", "4e", 0.2603, 0.5246, 0.0522], ["O", "4e", 0.2932, 0.1562, 0.9187], ["O", "4e", 0.3026, 0.7403, 0.7928]], "relaxed_in": "r²SCAN+U (U = 2.3 eV on Co)", "starting_structure": "a guess, made by putting other elements into another crystal's structure, and relaxing or resizing it with learned potentials"}, "ground_state": {"method": "r²SCAN+U", "program": "dft", "energy_above_hull_meV_per_atom": 69, "magnetic_order": "antiferromagnetic"}, "notes_on_the_results": {"notes": ["In the calculated order, spins are parallel out to 4.12 Å, and opposed in all of the Co–Co pairs at 4.65 Å and in all at 4.75 Å. The real crystal's pattern can be another.", "It isn't an altermagnet, since a translation takes one spin's atoms to the other's, which makes the two spins' bands the same at every k-point. Of the orders that were searched, the best altermagnet lies 6.3 meV per Co higher. That compares the best order of each sort on the structure and k-points of the search's rougher runs, and so leaves out what each gains by relaxing.", "The remaining notes are on the crystal's structure and ground state.", "Another structure of this formula, one built by analogy with a form of Ca₂MnO₄, in space group I4_1/acd, lies 19 meV per atom below the crystal.", "A non-collinear magnetic order, of which none was calculated, is likely to be lower."]}}